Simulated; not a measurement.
{"formula": "Mg5Au4Ga", "space_group": "P4/mmm", "property": "optical response and colour of a metal", "method": {"name": "r²SCAN", "program": "dft", "known_error": "In our tests on 21 metals, its reflectance near 633 nm missed the measured one by 4 percentage points in the median, but by 19 to 28 in copper, TiN and AuAl₂, and in an earlier test by 38 in VN."}, "notes": ["The spectrum is that of independent particles, without local fields or spin–orbit coupling. The free electrons' damping isn't calculated, but taken as 0.1 eV. The transitions between bands are smeared by 0.1 eV, and their lifetimes, which would smooth peaks and dips, are left out.", "A reflectance is a flat surface's at normal incidence, and the colour is that of its mirror reflection in daylight. They and ε are means over polarisations. The film is free-standing and has that mean ε, and the sunlight is AM1.5G. The sphere is far smaller than the wavelength, and a value for a range is a mean over photon energy.", "r²SCAN puts the filled d bands of Au too high, so any transitions from them begin too low, in a true metal by some tenths of an eV.", "The lowest plasmon is taken as the first energy at which ε₁ rises through zero with an ε₂ under 2, or under 5 if that zero is sharp. The strongest peak of energy loss can lie far higher. Over 8 eV ε₁ often grazes zero, so the plasmon can be many eV wide, and another zero could have counted. Its energy hasn't been tested against measurement."], "values": {"unscreened_plasma_energy_of_free_electrons_eV": 8.12, "least_unscreened_plasma_energy_over_polarisations_eV": 7.48, "polarisation_of_plasmon_and_onset": "across c", "lowest_plasmon_eV": 8.76, "interband_onset_eV": null, "reflectance_percent": {"450 nm": 85, "550 nm": 88, "633 nm": 88, "650 nm": 88}, "permittivity_at_633_nm": {"ε1": -30, "ε2": 12}, "interband_ε2": {"0.5 eV": 72, "0.75 eV": 35, "1 eV": 50, "1.25 eV": 29, "1.5 eV": 27, "2 eV": 10, "3 eV": 3.4, "5 eV": 2.6}, "plasmonic_quality_−ε1/ε2_at_633_nm": 2.6, "colour_CIELAB": {"L*": 95, "a*": -1, "b*": 2, "C*": 2}, "sunlight_absorbed_by_an_opaque_piece_percent": 13, "daylight_through_a_10_nm_film_percent": 25, "width_of_hyperbolic_range_eV": 0.0, "absorption_of_a_small_sphere_in_water_um2_per_um3": {"400 to 700 nm": 8.2, "700 to 1350 nm": 1.5}, "mean_interband_ε2_from_800_to_2500_nm": 39}, "structure": {"cell": {"a": 3.302, "c": 16.236}, "sites": [["Mg", "1a", 0, 0, 0], ["Mg", "2g", 0, 0, 0.1985], ["Mg", "2g", 0, 0, 0.3949], ["Au", "2h", 0.5, 0.5, 0.0997], ["Au", "2h", 0.5, 0.5, 0.2991], ["Ga", "1d", 0.5, 0.5, 0.5]], "relaxed_in": "r²SCAN", "starting_structure": "a calculated one from the Alexandria database"}, "ground_state": {"method": "r²SCAN", "program": "dft", "energy_above_hull_meV_per_atom": 20, "magnetic_order": "none"}, "notes_on_the_results": {"notes": ["The free electrons' plasma energy is 8.12 eV (8.4 across c and 7.5 along c). The plasmon is given for light polarised across c, where the crystal conducts best. With the transitions between bands, the lowest plasmon lies at 8.76 eV, where that polarisation's ε₁ rises through zero and ε₂, with the free electrons' part, is 1.7.", "For light polarised across c, the ε₂ of the transitions between bands is already over 1 at 0.3 eV, the lowest energy that is looked at, so no onset is given. A clear window, in which it stays under 1 just above the plasmon, is looked for only where the plasmon lies under 5 eV.", "At 633 nm, depending on the polarisation, it reflects 89% across c and 86% along c, a contrast of 3 points.", "Between 0.5 and 5 eV, a small sphere of it in water absorbs with its most prominent peak at 4.54 eV, where its cross-section for each volume is 188 μm² per μm³ and ε is −3.8 + 2.5i for the polarisation that absorbs most. The sphere's plasmon needs ε₁ near −3.5 and a small ε₂."]}, "run_times": {"this_property": ["r²SCAN single point with independent-particle optics (10 atoms, 324 k-points, 162-point k-mesh for the optics, 125 bands, k·p interpolation between the k-points): 59 s on 4 vCPUs (AMD EPYC)."]}}